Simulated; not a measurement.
{"formula": "LiCo2Ge", "space_group": "Fm-3m", "property": "orbital make-up of the electronic states", "method": {"name": "r²SCAN, with Löwdin's projections of the states", "program": "our DFT code", "known_error": "In our tests on 61 crystals, our DFT code and VASP agreed within 0.05 eV on a centre and 1 point on a share nine times in ten, but another choice of orbitals often changes a share by 10 to 60% of itself, and typically moves a centre by 0.1 eV, or by 0.3 for an early metal's d and 0.7 for a metal's p."}, "notes": ["Our DFT code projects the states on free atoms' orbitals, made orthogonal by Löwdin's method, and our own script averages over energy, so counts and shares are approximate.", "A shell's centre is the mean energy of the middle 80% of its filled states, over all its element's atoms, and its marks are the means around their 10% and 90% points. Its count includes its share of the bonds, so a formally empty shell has one too.", "Energies are from the Fermi level, and states are counted down to −12 eV, or −17 for Ge 4s and Ge 4p. A shell may have gaps between its marks, so its centre is a mean and needn't be a level. Weight in a distant band can pull a mark far out, and the centre too.", "Densities of states are of both spins, and are converged to about 5%, except beside narrow peaks and in dips. Those at the Fermi level are averaged over about 0.1 eV, so beside a steep edge they take in its tail.", "The rest of the states lies in shells that aren't named, such as most elements' outer s, or in no orbital, as between the atoms. Most metals' empty p shells aren't projected on, so their neighbours' counts and shares take in part of that weight.", "The remaining notes are on the crystal's structure and ground state.", "r²SCAN puts the magnetic metals Cr, Fe and Co too low in energy beside many of their compounds, so one that has been made can seem unstable, most of all where that element is among its competing phases."], "caution": "The crystal's structure or ground state is in some doubt; see the notes after the results.", "structure": {"cell": {"a": 5.564}, "sites": [["Li", "4a", 0, 0, 0], ["Co", "8c", 0.25, 0.25, 0.25], ["Ge", "4b", 0.5, 0.5, 0.5]], "relaxed_in": "r²SCAN", "starting_structure": "a measured one from the Crystallography Open Database"}, "values": {"filled_shells": {"Co 3d": {"electrons_per_atom": 8.1, "centre_eV": -1.51, "lower_mark_eV": -3.4, "upper_mark_eV": -0.5}, "Ge 4s": {"electrons_per_atom": 1.4, "centre_eV": -9.68, "lower_mark_eV": -10.8, "upper_mark_eV": -6.1}, "Ge 4p": {"electrons_per_atom": 3.3, "centre_eV": -4.04, "lower_mark_eV": -5.7, "upper_mark_eV": -2.1}}, "states_at_the_fermi_level_per_eV_per_atom": 0.33, "mean_states_per_eV_per_atom_in_ranges_from_the_fermi_level": {"−1.5 to 0 eV": 1.66, "−0.3 to 0 eV": 0.41, "0 to 0.3 eV": 0.32, "0 to 1.5 eV": 0.45}, "shares_at_the_fermi_level_percent": {"Co 3d": 77, "Ge 4p": 12, "Ge 4s": 1, "the rest": 9}, "states_at_the_fermi_level_per_eV_per_atom_of_its_element": {"Co 3d": 0.52, "Ge 4s": 0.018, "Ge 4p": 0.16}}, "ground_state": {"method": "r²SCAN", "program": "our DFT code", "energy_above_hull_meV_per_atom": 95, "magnetic_order": "antiferromagnetic"}, "notes_on_the_results": {"notes": ["Within 1.5 eV of the Fermi level the density of states, per eV and atom and averaged over about 0.1 eV, is highest (2.63) at −0.95 eV. It stays above half of that from −1.48 to −0.38 eV. Within 1.5 eV of the Fermi level it is lowest (0.26) at +0.45 eV.", "The remaining notes are on the crystal's structure and ground state.", "Its volume ends 6% smaller than in the measured structure from which it began, which is beyond the usual error.", "DFT often gives a metal weak moments that the real one lacks, so this one's may not be real."]}, "run_times": {"this_property": ["Our DFT code, r²SCAN single point with density of states (8 atoms, 11×11×11 k-mesh, 20×20×20 k-mesh for the density of states, spin-polarised): 36 s on 16 vCPUs (AMD EPYC)."]}}